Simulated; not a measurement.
{"formula": "ScCrRh14", "space_group": "P4/mmm", "property": "relaxed structure and formation energy", "method": {"name": "r²SCAN", "program": "dft", "known_error": "On magnetic metals in our tests, it missed measured formation enthalpies by 0.08 eV per atom and volumes by 2% on average. Its competing phases and elements may have used any of our builds. Put on one zero, their energies agreed within 0.13 meV per atom in nine of ten, but about one magnetic run in fifty ended in another state."}, "notes": ["A learned potential took the relaxation's first steps, and DFT finished it. No distortion of lower symmetry was looked for, except any that an order of spins or orbitals brings, so the crystal may be unstable against one.", "The hull is built from a list of measured and predicted phases of these elements, in the same method. Most of those were relaxed by a learned potential and then loosely by DFT, which in a few left the potential's cell as it was.", "In our tests the cohesive energies of 22 transition metals missed by 0.4 eV per atom on average, and a compound carries its elements' errors in proportion.", "The states at the Fermi level are averaged over about 0.1 eV.", "A label such as Rh1 counts that element's sites, in the structure's order.", "Our list of phases has no other structure of this formula, so none was compared.", "r²SCAN puts the magnetic metals Cr, Fe and Co too low in energy beside many of their compounds, so one that has been made can seem unstable, most of all where that element is among its competing phases. In our tests, the formation energies of CoSb, Co₂P, Zr₂Co, HfCo₂, FeGe, FeSi and Cr₃Si lay about 0.1 to 0.2 eV per atom above measured ones, but those of Pt's alloys with Cr or Fe (CrPt₃, FePt, FePt₃ and Fe₃Pt) lay about as far below.", "r²SCAN can give a metal moments that are too large, or that the real one lacks, and can choose the wrong order."], "structure": {"cell": {"a": 5.39, "c": 7.689}, "sites": [["Sc", "1a", 0, 0, 0], ["Cr", "1c", 0.5, 0.5, 0], ["Rh", "1b", 0, 0, 0.5], ["Rh", "1d", 0.5, 0.5, 0.5], ["Rh", "2e", 0, 0.5, 0.5], ["Rh", "2f", 0, 0.5, 0], ["Rh", "8r", 0.2528, 0.2528, 0.2542]], "relaxed_in": "r²SCAN", "before_relaxation": {"source": "a calculated one from the Alexandria database", "space_group": "P4/mmm", "cell": {"a": 5.437, "c": 7.761}, "sites": [["Sc", "1a", 0, 0, 0], ["Cr", "1c", 0.5, 0.5, 0], ["Rh", "1b", 0, 0, 0.5], ["Rh", "1d", 0.5, 0.5, 0.5], ["Rh", "2e", 0, 0.5, 0.5], ["Rh", "2f", 0, 0.5, 0], ["Rh", "8r", 0.2538, 0.2538, 0.2518]]}}, "values": {"formation_energy_eV_per_atom": -0.181, "energy_above_hull_meV_per_atom": 40, "cohesive_energy_eV_per_atom": 5.41, "band_gap_eV": 0.0, "states_at_fermi_level_per_eV_per_atom": 1.05, "unenhanced_sommerfeld_coefficient_mJ_per_K2_per_mol_of_atoms": 2.48, "density_g_per_cm3": 11.43, "volume_Å3_per_atom": 13.96, "magnetic_order": "antiferromagnetic", "kind_of_order_is_decided_in_this_method": true, "net_moment_μB_per_formula_unit": 0.0, "dimensions_of_bonding": 3, "is_polar": false, "nearest_neighbours_Å": {"Rh–Rh": 2.66, "Cr–Rh": 2.7, "Sc–Rh": 2.7}, "neighbours": {"Sc": "12 Rh (4 at 2.70 and 8 at 2.75 Å) [cuboctahedron]", "Cr": "12 Rh (4 at 2.70 and 8 at 2.71 Å) [cuboctahedron]", "Rh1, Rh2 and Rh3": "12 Rh at 2.67 to 2.70 Å [cuboctahedron]", "Rh4": "2 Sc at 2.70 Å, 2 Cr at 2.70 Å and 8 Rh at 2.73 Å [cuboctahedron]", "Rh5": "10 Rh at 2.66 to 2.73 Å, 1 Cr at 2.71 Å and 1 Sc at 2.75 Å [cuboctahedron]"}, "shortest_distances_of_other_pairs_Å": {"Sc–Cr": 3.81}, "lowest_mixture_of_other_formulas": [{"formula": "ScRh7", "space_group": "Fm-3m", "share_of_atoms": 0.5, "formation_energy_eV_per_atom": -0.364, "structure_is_from": "Alexandria"}, {"formula": "CrRh3", "space_group": "Pm-3m", "share_of_atoms": 0.25, "formation_energy_eV_per_atom": -0.155, "structure_is_from": "the Materials Project"}, {"formula": "Rh", "share_of_atoms": 0.25}], "energy_above_that_mixture_meV_per_atom": 40}, "notes_on_the_results": {"notes": ["The formation energy is relative to hcp Sc (ferromagnetic in r²SCAN, unlike the real metal; the moments lower that metal by about 40 meV per Sc atom), antiferromagnetic bcc Cr and fcc Rh."]}, "run_times": {"relaxation_and_ground_state": ["The learned potential PET-OMat, first guess at the structure, which DFT may not use (16 atoms): 7 s on 4 vCPUs (Intel Xeon).", "r²SCAN single point (16 atoms, 36 k-points, spin-polarised): 95 s on 4 vCPUs (Intel Xeon).", "r²SCAN relaxation, 2 runs (spin-polarised): 33 s (16 atoms, 245 k-points, 5 steps) and 34 s (32 atoms, 100 k-points, 4 steps) on 16 vCPUs.", "r²SCAN single point, 4 runs (16 atoms, light settings): from 18 s (150 k-points) to 50 s (192 k-points, spin-polarised) on 4 vCPUs (Intel Xeon), summing to 2.6 min.", "r²SCAN single point, 8 runs (spin-polarised): from 18 s (16 atoms, 256 k-points, light settings) to 2.2 min (32 atoms, 384 k-points) on 16 vCPUs (Intel Xeon), summing to 6.8 min.", "r²SCAN single point with band energies (32 atoms, 384 k-points, bands at 69 k-points, spin-polarised): 3.1 min on 16 vCPUs (Intel Xeon).", "Together these used 3.2 vCPU-hours."]}}